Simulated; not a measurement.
{"formula": "C22H34Co2N2O20", "space_group": "P-1", "property": "surface energy and band edges", "of": {"face": "(0 1 1)", "terminations": ["O, with C at 0.11 Å beneath it as cut", "O, with C at 0.11 Å beneath it as cut"]}, "method": {"name": "r²SCAN+rVV10 on a slab, with HSE06 for the band edges that are marked so", "program": "dft"}, "notes": ["The cut parts a slightly buckled plane of atoms, and a face that ends in the whole plane can have very different values.", "The cut breaks 3.4 C–C (1.39 Å) and 1.7 N–C (1.49 Å) bonds per nm², besides 3.4 H···O (1.59 to 1.69 Å) hydrogen bonds, for the two new faces together.", "The slab's two sides end in the same planes, but their atoms may lie differently, so its energy and stress are their means, and any pair of numbers has one for each.", "The slab is bare and stoichiometric. A learned potential (PET-OMat) chose its cut and starting positions, from which r²SCAN+rVV10 relaxed it, with its middle held.", "The remaining notes are on the crystal's structure and ground state.", "Without a U, the gap in r²SCAN+rVV10 of a compound with moments on an open d shell can be several times too narrow.", "r²SCAN+rVV10 can choose the wrong magnetic order, or give one to a crystal that really has none."], "caution": "Some of these results are doubtful; see the notes after them.", "values": {"mean_surface_energy_J_per_m2": null, "ionisation_energy_eV": null, "electron_affinity_eV": null}, "structure": {"cell": {"a": 6.998, "b": 10.378, "c": 10.466, "alpha": 111.11, "beta": 102.1, "gamma": 89.98}, "sites": [["N", "2i", 0.0184, 0.1439, 0.5186], ["H", "2i", 0.0413, 0.7739, 0.506], ["H", "2i", 0.0893, 0.9916, 0.6898], ["H", "2i", 0.0864, 0.3338, 0.8249], ["H", "2i", 0.1343, 0.8269, 0.3207], ["H", "2i", 0.1559, 0.1791, 0.5886], ["H", "2i", 0.1573, 0.0761, 0.349], ["H", "2i", 0.1616, 0.2959, 0.3073], ["H", "2i", 0.2636, 0.9329, 0.493], ["H", "2i", 0.2649, 0.8332, 0.9059], ["H", "2i", 0.2675, 0.681, 0.6481], ["H", "2i", 0.2917, 0.334, 0.4647], ["H", "2i", 0.3188, 0.977, 0.899], ["H", "2i", 0.3245, 0.6509, 0.4972], ["H", "2i", 0.3291, 0.4446, 0.2653], ["H", "2i", 0.4107, 0.7252, 0.0619], ["H", "2i", 0.4278, 0.9748, 0.1335], ["H", "2i", 0.4378, 0.0901, 0.7691], ["Co", "1a", 0, 0, 0], ["Co", "1g", 0, 0.5, 0.5], ["C", "2i", 0.0493, 0.0341, 0.388], ["C", "2i", 0.1215, 0.9086, 0.4184], ["C", "2i", 0.1197, 0.2358, 0.0307], ["C", "2i", 0.1671, 0.4073, 0.9241], ["C", "2i", 0.1978, 0.3737, 0.0435], ["C", "2i", 0.2081, 0.5656, 0.7992], ["C", "2i", 0.2402, 0.5345, 0.9305], ["C", "2i", 0.3017, 0.4694, 0.1715], ["C", "2i", 0.347, 0.6285, 0.058], ["C", "2i", 0.3774, 0.5969, 0.1791], ["C", "2i", 0.4938, 0.3081, 0.6855], ["O", "2i", 0.0245, 0.1521, 0.913], ["O", "2i", 0.1078, 0.4756, 0.6884], ["O", "2i", 0.148, 0.1988, 0.1363], ["O", "2i", 0.163, 0.3419, 0.4078], ["O", "2i", 0.2155, 0.66, 0.5458], ["O", "2i", 0.2598, 0.9348, 0.9551], ["O", "2i", 0.2844, 0.679, 0.8056], ["O", "2i", 0.3889, 0.2104, 0.688], ["O", "2i", 0.4495, 0.0089, 0.7965], ["O", "2i", 0.4924, 0.3337, 0.5761]], "relaxed_in": "r²SCAN+rVV10", "starting_structure": "a measured one from the Crystallography Open Database", "slab": {"atoms": 240, "thickness_A": 17.4, "surface_cell": {"a": 7.0, "b": 17.19, "gamma": 82.7}}}, "ground_state": {"method": "r²SCAN+rVV10", "program": "dft", "energy_above_hull_meV_per_atom": 109, "magnetic_order": "ferromagnetic", "kind_of_order_is_decided_in_this_method": false}, "notes_on_the_results": {"notes": ["The slab, or the cell that it's set against, may not have kept the crystal's state of spins and orbitals, since the slab has under a quarter of that cell's gap. So its figures are unreliable, and none is given as a value.", "The remaining notes are on the crystal's structure and ground state.", "The magnetic order is undecided, since the lowest states are too close to rank with confidence."], "on_the_method": {"known_error": "None applies, since it gives no value."}}, "run_times": {"this_property": ["The learned potential PET-OMat, first guess at the structure, which DFT may not use (80 atoms): 53 s on 4 vCPUs (AMD EPYC).", "The learned potential PET-OMat, screening and relaxations of candidate slabs, 8 runs: from 8 s (at most 96 atoms) to 21 min (at most 200 atoms, 8 faces) on 16 vCPUs, summing to 54 min.", "r²SCAN+rVV10 relaxation in a fixed cell, 8 runs (spin-polarised, cell with vacuum): from 3.0 min (160 atoms, 4 k-points, 13 steps) to 12 min (160 atoms, 18 k-points, 14 steps) on 16 vCPUs, summing to 47 min.", "r²SCAN+rVV10 relaxation in a fixed cell (240 atoms, 18 k-points, spin-polarised, cell with vacuum, 13 steps): 23 min on 32 vCPUs (Intel Xeon).", "r²SCAN+rVV10 single point, 25 runs (spin-polarised): from 18 s (80 atoms, 20 k-points) to 44 min (240 atoms, 30 k-points, cell with vacuum) on 16 vCPUs, summing to 3.2 h.", "r²SCAN+rVV10 single point (240 atoms, 30 k-points, spin-polarised, cell with vacuum): 25 min on 32 vCPUs (Intel Xeon).", "r²SCAN+rVV10 single point with band energies, 5 runs (spin-polarised): from 12 s (80 atoms, 12 k-points, bands at 1 k-point) to 39 min (240 atoms, 32 k-points, bands at 17 k-points, cell with vacuum) on 16 vCPUs, summing to 53 min.", "HSE06 single point with band energies (80 atoms, 12 k-points, bands at 2 k-points, spin-polarised): 1.7 min on 32 vCPUs (Intel Xeon).", "HSE06 single point, 3 runs (160 atoms, 4 k-points, spin-polarised, cell with vacuum): 7.7 to 21 min each on 16 vCPUs, summing to 38 min.", "HSE06 single point (160 atoms, 6 k-points, spin-polarised, cell with vacuum): 15 min on 32 vCPUs (Intel Xeon).", "Together these used 138 vCPU-hours.", "These runs were for 7 cuts of its faces together."]}}